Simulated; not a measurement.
{"formula": "CaScSn6", "space_group": "P4/mmm", "property": "optical response and colour of a metal", "method": {"name": "r²SCAN", "program": "dft", "known_error": "In our tests on 21 metals, its reflectance near 633 nm missed the measured one by 4 percentage points in the median, but by 19 to 28 in copper, TiN and AuAl₂, and in an earlier test by 38 in VN."}, "notes": ["The spectrum is that of independent particles, without local fields or spin–orbit coupling. The free electrons' damping isn't calculated, but taken as 0.1 eV. The transitions between bands are smeared by 0.1 eV, and their lifetimes, which would smooth peaks and dips, are left out.", "A reflectance is a flat surface's at normal incidence, and the colour is that of its mirror reflection in daylight. They and ε are means over polarisations. The film is free-standing and has that mean ε, and the sunlight is AM1.5G. The sphere is far smaller than the wavelength, and a value for a range is a mean over photon energy.", "The lowest plasmon is taken as the first energy at which ε₁ rises through zero with an ε₂ under 2, or under 5 if that zero is sharp. The strongest peak of energy loss can lie far higher. Over 8 eV ε₁ often grazes zero, so the plasmon can be many eV wide, and another zero could have counted. Its energy hasn't been tested against measurement.", "The remaining notes are on the crystal's structure and ground state.", "r²SCAN puts grey tin, the reference for Sn, about 0.1 eV per atom too far below white tin, the metal (against the real difference in Mehl et al., arXiv:2010.07168). So a metal's formation energy can be about 0.1 eV too high for each Sn atom, as our fit to measured intermetallics also finds, with a wide scatter. That changes its energy above the hull only where elemental Sn is a competing phase."], "values": {"unscreened_plasma_energy_of_free_electrons_eV": 5.68, "least_unscreened_plasma_energy_over_polarisations_eV": 5.52, "polarisation_of_plasmon_and_onset": "none, as they are those of the mean ε", "lowest_plasmon_eV": 13.57, "interband_onset_eV": null, "reflectance_percent": {"450 nm": 72, "550 nm": 76, "633 nm": 76, "650 nm": 76}, "permittivity_at_633_nm": {"ε1": -23, "ε2": 27}, "interband_ε2": {"0.5 eV": 150, "0.75 eV": 90, "1 eV": 72, "1.25 eV": 53, "1.5 eV": 41, "2 eV": 26, "3 eV": 12, "5 eV": 5.9}, "plasmonic_quality_−ε1/ε2_at_633_nm": 0.84, "colour_CIELAB": {"L*": 90, "a*": -1, "b*": 3, "C*": 3}, "sunlight_absorbed_by_an_opaque_piece_percent": 23, "daylight_through_a_10_nm_film_percent": 15, "width_of_hyperbolic_range_eV": 0.0, "absorption_of_a_small_sphere_in_water_um2_per_um3": {"400 to 700 nm": 9.9, "700 to 1350 nm": 2.2}, "mean_interband_ε2_from_800_to_2500_nm": 75}, "structure": {"cell": {"a": 4.694, "c": 9.214}, "sites": [["Ca", "1a", 0, 0, 0], ["Sc", "1b", 0, 0, 0.5], ["Sn", "1c", 0.5, 0.5, 0], ["Sn", "1d", 0.5, 0.5, 0.5], ["Sn", "4i", 0, 0.5, 0.2587]], "relaxed_in": "r²SCAN", "starting_structure": "a calculated one from the Alexandria database"}, "ground_state": {"method": "r²SCAN", "program": "dft", "energy_above_hull_meV_per_atom": 88, "magnetic_order": "none"}, "notes_on_the_results": {"notes": ["The free electrons' plasma energy is 5.68 eV (5.8 across c and 5.5 along c). With the transitions between bands, the lowest plasmon lies at 13.57 eV, where the mean ε₁ rises through zero and ε₂, with the free electrons' part, is 0.15.", "The mean ε₂ of the transitions between bands is already over 1 at 0.3 eV, the lowest energy that is looked at, so no onset is given. A clear window, in which it stays under 1 just above the plasmon, is looked for only where the plasmon lies under 5 eV.", "At 633 nm, depending on the polarisation, it reflects 77% across c and 74% along c, a contrast of 3 points.", "The absorption of a small sphere of it in water has no strong, clear peak between 0.5 and 5 eV, but rises to 71 μm² per μm³ by 5 eV. The sphere's plasmon needs ε₁ near −3.5 and a small ε₂."]}, "run_times": {"this_property": ["r²SCAN single point with independent-particle optics (8 atoms, 294 k-points, 147-point k-mesh for the optics, 121 bands, k·p interpolation between the k-points): 99 s on 4 vCPUs (AMD EPYC)."]}}